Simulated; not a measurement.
{"formula": "SrAuAl", "space_group": "P6_3/mmc", "property": "optical response and colour of a metal", "method": {"name": "r²SCAN", "program": "dft", "known_error": "In our tests on 21 metals, its reflectance near 633 nm missed the measured one by 4 percentage points in the median, but by 19 to 28 in copper, TiN and AuAl₂, and in an earlier test by 38 in VN."}, "notes": ["The spectrum is that of independent particles, without local fields or spin–orbit coupling. The free electrons' damping isn't calculated, but taken as 0.1 eV. The transitions between bands are smeared by 0.1 eV, and their lifetimes, which would smooth peaks and dips, are left out.", "A reflectance is a flat surface's at normal incidence, and the colour is that of its mirror reflection in daylight. They and ε are means over polarisations. The film is free-standing and has that mean ε, and the sunlight is AM1.5G. The sphere is far smaller than the wavelength, and a value for a range is a mean over photon energy.", "r²SCAN puts the filled d bands of Au too high, so any transitions from them begin too low, in a true metal by some tenths of an eV.", "The lowest plasmon is taken as the first energy at which ε₁ rises through zero with an ε₂ under 2, or under 5 if that zero is sharp. The strongest peak of energy loss can lie far higher."], "caution": "The crystal's structure or ground state is in some doubt; see the notes after the results.", "structure": {"cell": {"a": 4.476, "c": 9.007}, "sites": [["Sr", "2a", 0, 0, 0], ["Au", "2c", "1/3", "2/3", 0.25], ["Al", "2d", "1/3", "2/3", 0.75]], "relaxed_in": "r²SCAN", "starting_structure": "a calculated one from the Alexandria database"}, "values": {"unscreened_plasma_energy_of_free_electrons_eV": 5.7, "least_unscreened_plasma_energy_over_polarisations_eV": 4.95, "polarisation_of_plasmon_and_onset": "across c", "lowest_plasmon_eV": 3.39, "interband_onset_eV": null, "width_of_clear_window_above_plasmon_eV": 0.0, "reflectance_percent": {"450 nm": 61, "550 nm": 60, "633 nm": 64, "650 nm": 66}, "permittivity_at_633_nm": {"ε1": -12, "ε2": 7.8}, "interband_ε2": {"0.5 eV": 46, "0.75 eV": 12, "1 eV": 7.1, "1.25 eV": 15, "1.5 eV": 15, "2 eV": 6.8, "3 eV": 2.2, "5 eV": 4.8}, "plasmonic_quality_−ε1/ε2_at_633_nm": 1.5, "colour_CIELAB": {"L*": 82, "a*": 2, "b*": 0, "C*": 2}, "sunlight_absorbed_by_an_opaque_piece_percent": 30, "daylight_through_a_10_nm_film_percent": 51, "width_of_hyperbolic_range_eV": 0.0, "absorption_of_a_small_sphere_in_water_um2_per_um3": {"400 to 700 nm": 44, "700 to 1350 nm": 9.8}, "mean_interband_ε2_from_800_to_2500_nm": 15}, "ground_state": {"method": "r²SCAN", "program": "dft", "energy_above_hull_meV_per_atom": 61, "magnetic_order": "none"}, "notes_on_the_results": {"notes": ["The free electrons' plasma energy is 5.70 eV (6.0 across c and 5.0 along c). The plasmon is given for light polarised across c, where the crystal conducts best. With the transitions between bands, the lowest plasmon lies at 3.39 eV, where that polarisation's ε₁ rises through zero and ε₂, with the free electrons' part, is 1.4. By axis, the lowest plasmons are: 3.39 eV across c and none under 8 eV (a zero at 2.09 eV is too damped) along c.", "Up to 8 eV, the mean ε₂ of the transitions between bands has local peaks of 15 at 1.4 eV, 4.3 at 3.9 eV and 5.7 at 5.3 eV. For light polarised across c, the ε₂ of the transitions between bands is already over 1 at 0.3 eV, the lowest energy that is looked at, so no onset is given. But it falls under 1 higher up. Counting only energies below 5 eV, it stays there longest from 3.12 eV, and that stretch ends at 3.33 eV. It is over 1 at the plasmon, so no clear window, in which it would stay under 1, opens there.", "At 633 nm, by axis, ε is −17 + 10i across c and −1.1 + 2.8i along c. Depending on the polarisation, it reflects 79% across c and 34% along c, a contrast of 45 points.", "Between 0.5 and 5 eV, a small sphere of it in water absorbs with its most prominent peak at 3.07 eV, where its cross-section for each volume is 186 μm² per μm³ and ε is −3.4 + 1.2i for the polarisation that absorbs most. The sphere's plasmon needs ε₁ near −3.5 and a small ε₂.", "From 2.10 eV to 3.38 eV, ε₁ is negative for one polarisation and positive for another, and that is the widest of several such stretches. But to count as hyperbolic it has to be larger in size than ε₂ in both, and no such range is 0.05 eV wide. Within that stretch it comes nearest at 3.16 eV, where ε is −2.5 + 1.1i across c and 3.9 + 4.1i along c.", "The remaining notes are on the crystal's structure and ground state.", "The crystal lies 61 meV per atom above another structure of this formula, one from Alexandria in space group P2_13."]}, "run_times": {"this_property": ["r²SCAN single point with independent-particle optics (6 atoms, 500 k-points, 87 bands, k·p interpolation between the k-points): 75 s on 4 vCPUs (Intel Xeon)."]}}